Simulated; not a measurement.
{"material": "amorphous SiO₂/largely crystalline HfO₂ with an oxide layer of 75% Sc and 25% Ba", "family": "dipole layers between amorphous silica and largely crystalline hafnia", "design": {"dopant": "Ba", "codopant": "Sc", "share": 75}, "added_cations_1e14_per_cm2": {"Ba": 1.81, "Sc": 5.44}, "method": "Learned potentials made this structure. NEP89 quenched the two films, and PET-MAD relaxed them, and then, with every mass set to 25 u, melted the middle of the stack at 5000 K, held it at 3200 K for 4.5 ps, cooled it to 1400 K in 9 ps and then to 100 K, and relaxed it. r²SCAN at 500 eV (PAW, Γ point, dipole correction) then relaxed it for up to 12 steps, towards 0.12 eV/Å. Atoms tagged 0 stayed where the potentials put them, and those tagged 2 moved as one body. The undoped stacks' and crystalline oxides' values were calculated beforehand in the DFT code, with the same PAW files. A threshold shift is the vacuum step of a blank, which is the same stack with a layer of HfO₂, less this stack's.", "check_against_measurements": "This method missed its check: for six elements, differences between mean shifts were 0.32 V off, where 0.25 was allowed and predicting no change gives 0.44. That supports a large change's direction, and not its size. The other quantities are unchecked. No measured shift was compared for Ba. Measured with Sc alone, in other stacks: −0.05 V for a whole film of its oxide, with fixed charge taken out (Adachi et al., ECS Transactions 11(4), 157, 2007).", "limits": "There is no silicon channel, gate metal or fixed charge, and the layer was put at the interface by hand. The potentials have no explicit long-range electrostatics. PET-MAD's energies favour large dipoles more than r²SCAN's do, so it probably exaggerates differences between layers. The slab's free faces can set its gap. The melt's height is fixed by an assumed volume for each oxide, which the added thickness mostly repeats.", "note": "This is one small glass. Its step scatters from glass to glass by 0.6 to 1.2 V, depending on the layer, so only the mean of many is a prediction. A state's shares are as the DFT code divides it among the atoms, and another division would give other shares.", "zero_of_the_shifts": "The blank only adds HfO₂ to HfO₂, which should shift nothing, yet its vacuum step lies 0.26 ± 0.05 V from that of the stack with no layer, for an unknown cause. So the zero of these shifts is unsure by about that much, and those from the blank were mostly more negative than the measured ones.", "threshold_shift_of_all_cells_V": {"mean": -0.555, "standard_error": 0.081, "cells": 128, "mean_from_the_stack_with_no_layer": -0.291}, "r2SCAN": {"vacuum_step_hafnia_less_silica_eV": -1.76, "slab_gap_eV": 4.302, "highest_filled_state_shares": {"Si": 0.0, "O": 0.94, "Hf": 0.04, "Ba": 0.01, "Sc": 0.01}, "lowest_empty_state_shares": {"Si": 0.0, "O": 0.33, "Hf": 0.26, "Ba": 0.01, "Sc": 0.4}, "threshold_shift_V": 0.286, "largest_force_left_eV_per_angstrom": 0.073, "dopants": {"Ba": {"effective_coordination_number": 6.49, "oxygen_bond_angstrom": 2.65, "share_of_its_oxygens_on_Si": 0.46, "share_of_its_oxygens_on_Hf": 0.69}, "Sc": {"effective_coordination_number": 4.45, "oxygen_bond_angstrom": 2.048, "share_of_its_oxygens_on_Si": 0.36, "share_of_its_oxygens_on_Hf": 0.72}}, "Si_O_Si_bridges": 42, "oxygens_on_one_Si": 12, "O_O_bonds": 0}, "structure_from_the_learned_potentials": {"cell_angstrom": [10.5, 10.5, 29.0], "elements": "Si Si O O O O O Si O O Si O O O Si O O O Si O O Si Si O O O O Si O O O O Si O Si O Si O Si O O O O O Si O Si Si Si O O Si Si O O O O O O Si O O O O O Si O Si Si O Si O O O O Hf O Hf Hf Hf O O O O O O Hf Hf Hf O O O Hf Hf Hf O O O O O Hf O O O O Hf Hf O O Hf O Hf O O O Hf Hf O O O Hf Hf O O Hf O Hf Hf O Hf O Hf O O O O O O O O O O O O Ba O Sc O O O O Ba Sc Sc O Sc O Sc O Sc O O O", "tags": "0001110101000000110010010001101100011110110111111000000001011011000101102221221221121121121221121121222211112222121212121211112221221111111122221111111111111111111", "positions_angstrom": [[7.484, 8.54, 6.269], [7.099, 0.85, 6.257], [1.597, 6.34, 5.926], [2.614, 8.586, 15.466], [6.748, 2.298, 11.331], [8.639, 10.035, 11.938], [4.735, 9.194, 8.935], [1.522, 8.158, 11.252], [6.748, 2.186, 5.391], [2.046, 8.071, 12.804], [2.865, 2.581, 6.394], [6.34, 3.605, 7.501], [8.898, 7.745, 6.315], [1.711, 3.65, 5.957], [1.023, 4.974, 6.568], [5.766, 0.5, 7.157], [0.038, 3.435, 15.18], [2.616, 4.579, 13.215], [5.43, 6.338, 6.032], [4.28, 2.982, 5.754], [10.14, 1.564, 11.274], [6.027, 9.98, 8.407], [9.657, 0.68, 8.087], [2.926, 2.348, 15.274], [5.428, 6.012, 7.647], [2.886, 7.628, 7.883], [1.308, 4.886, 8.17], [3.35, 1.422, 13.991], [3.558, 3.952, 10.575], [9.919, 5.189, 6.376], [6.692, 0.298, 9.618], [8.094, 4.2, 14.04], [6.574, 5.019, 8.284], [10.076, 2.051, 8.882], [5.82, 3.424, 5.96], [2.43, 0.099, 13.764], [5.847, 1.15, 10.696], [3.507, 2.277, 12.639], [8.997, 4.016, 15.362], [6.456, 7.503, 5.602], [4.471, 1.606, 9.957], [10.493, 4.324, 10.214], [7.07, 8.876, 7.817], [0.449, 9.358, 11.3], [3.68, 3.88, 12.228], [6.621, 4.829, 9.885], [2.808, 8.993, 13.915], [5.467, 10.2, 13.374], [9.803, 10.463, 10.925], [3.097, 2.569, 7.993], [2.08, 8.963, 5.797], [1.762, 10.338, 6.628], [2.645, 7.499, 6.278], [8.332, 1.097, 7.277], [2.472, 10.2, 8.071], [7.482, 9.965, 5.457], [10.321, 6.966, 8.327], [2.721, 8.679, 10.319], [4.007, 6.961, 5.589], [0.535, 5.739, 9.364], [4.438, 8.948, 13.588], [2.395, 1.121, 5.873], [9.497, 10.173, 9.347], [1.812, 2.228, 10.199], [0.201, 0.15, 6.957], [9.241, 6.435, 7.206], [7.943, 5.784, 7.897], [0.262, 2.655, 10.178], [3.154, 8.936, 8.805], [1.053, 6.709, 10.594], [3.261, 2.628, 9.618], [5.884, 4.93, 5.304], [5.477, 4.201, 21.679], [5.479, 7.702, 21.672], [8.004, 0.708, 21.873], [7.816, 6.08, 18.192], [8.002, 7.706, 21.87], [4.22, 0.701, 23.256], [5.3, 0.468, 19.569], [9.47, 4.204, 23.268], [2.75, 7.698, 21.863], [9.309, 6.049, 19.676], [1.483, 9.409, 19.968], [0.23, 0.714, 21.675], [9.076, 0.479, 17.645], [1.451, 5.989, 20.059], [4.222, 4.199, 23.262], [8.837, 9.698, 13.856], [0.126, 7.601, 19.512], [5.51, 2.453, 23.636], [9.365, 8.016, 14.626], [0.226, 4.202, 21.685], [9.47, 7.704, 23.257], [8.047, 9.397, 18.538], [5.623, 4.204, 19.276], [3.071, 2.447, 23.691], [0.51, 4.261, 18.202], [9.942, 0.449, 14.791], [0.262, 9.456, 23.619], [6.612, 0.317, 17.985], [1.639, 9.452, 22.152], [0.228, 7.7, 21.674], [2.754, 0.704, 21.866], [3.072, 9.449, 23.677], [4.115, 9.332, 19.823], [7.689, 2.107, 18.094], [2.331, 4.366, 19.124], [6.632, 7.87, 18.212], [8.321, 5.959, 23.69], [9.474, 0.705, 23.26], [5.481, 0.712, 21.677], [1.634, 2.452, 22.165], [8.515, 2.752, 16.345], [5.51, 9.452, 23.624], [1.312, 2.695, 20.052], [6.886, 5.954, 22.162], [2.556, 9.49, 18.302], [8.002, 4.205, 21.882], [2.937, 4.529, 17.026], [3.072, 5.954, 23.688], [5.064, 7.43, 19.561], [6.889, 9.456, 22.16], [9.201, 2.118, 19.555], [1.237, 7.805, 17.75], [2.901, 6.671, 16.513], [6.448, 2.285, 19.927], [4.219, 7.699, 23.252], [1.634, 5.949, 22.164], [8.323, 9.455, 23.688], [9.872, 4.013, 19.747], [0.261, 5.956, 23.636], [6.886, 2.455, 22.167], [4.438, 6.556, 15.431], [5.766, 2.814, 17.392], [6.716, 9.566, 20.106], [1.253, 0.577, 17.747], [6.609, 6.001, 20.051], [4.066, 5.627, 19.531], [3.838, 7.861, 17.897], [9.508, 9.365, 19.825], [8.322, 2.454, 23.696], [5.51, 5.953, 23.628], [0.262, 2.451, 23.639], [2.751, 4.2, 21.879], [5.445, 8.87, 16.135], [4.866, 0.878, 14.364], [1.841, 4.221, 14.999], [9.118, 7.758, 17.762], [8.867, 5.426, 16.308], [6.012, 5.401, 17.653], [3.992, 0.434, 17.846], [5.743, 4.489, 15.241], [10.348, 1.434, 16.344], [0.144, 0.699, 19.543], [5.195, 4.382, 12.59], [6.918, 4.137, 11.692], [7.928, 4.094, 18.774], [3.87, 2.335, 17.242], [6.858, 9.822, 14.1], [10.19, 7.095, 16.101], [1.262, 6.07, 15.457], [3.881, 2.992, 19.152], [5.449, 0.079, 11.847]]}, "structure_after_r2SCAN": {"cell_angstrom": [10.5, 10.5, 29.0], "elements": "Si Si O O O O O Si O O Si O O O Si O O O Si O O Si Si O O O O Si O O O O Si O Si O Si O Si O O O O O Si O Si Si Si O O Si Si O O O O O O Si O O O O O Si O Si Si O Si O O O O Hf O Hf Hf Hf O O O O O O Hf Hf Hf O O O Hf Hf Hf O O O O O Hf O O O O Hf Hf O O Hf O Hf O O O Hf Hf O O O Hf Hf O O Hf O Hf Hf O Hf O Hf O O O O O O O O O O O O Ba O Sc O O O O Ba Sc Sc O Sc O Sc O Sc O O O", "tags": "0001110101000000110010010001101100011110110111111000000001011011000101102221221221121121121221121121222211112222121212121211112221221111111122221111111111111111111", "positions_angstrom": [[7.484, 8.54, 6.269], [7.099, 0.85, 6.257], [1.597, 6.34, 5.926], [2.205, 8.694, 15.344], [6.681, 2.278, 11.429], [8.462, 10.028, 11.814], [4.735, 9.194, 8.935], [1.403, 8.138, 11.173], [6.748, 2.186, 5.391], [1.827, 7.997, 12.74], [2.865, 2.581, 6.394], [6.34, 3.605, 7.501], [8.898, 7.745, 6.315], [1.711, 3.65, 5.957], [1.023, 4.974, 6.568], [5.766, 0.5, 7.157], [-0.507, 3.438, 14.977], [2.302, 4.609, 13.048], [5.43, 6.338, 6.032], [4.28, 2.982, 5.754], [10.078, 1.532, 11.275], [6.027, 9.98, 8.407], [9.657, 0.68, 8.087], [2.384, 2.349, 15.013], [5.428, 6.012, 7.647], [2.886, 7.628, 7.883], [1.308, 4.886, 8.17], [2.954, 1.458, 13.769], [3.322, 4.052, 10.443], [9.919, 5.189, 6.376], [6.647, 0.337, 9.618], [7.639, 4.217, 13.744], [6.574, 5.019, 8.284], [10.076, 2.051, 8.882], [5.82, 3.424, 5.96], [2.083, 0.117, 13.493], [5.791, 1.188, 10.689], [3.251, 2.345, 12.474], [8.456, 4.002, 15.122], [6.456, 7.503, 5.602], [4.453, 1.726, 9.962], [10.484, 4.292, 10.209], [7.07, 8.876, 7.817], [0.315, 9.317, 11.246], [3.416, 3.957, 12.083], [6.589, 4.822, 9.878], [2.475, 9.039, 13.784], [5.14, 10.271, 13.303], [9.707, 10.45, 10.892], [3.097, 2.569, 7.993], [2.08, 8.963, 5.797], [1.762, 10.338, 6.628], [2.645, 7.499, 6.278], [8.332, 1.097, 7.277], [2.472, 10.2, 8.071], [7.482, 9.965, 5.457], [10.321, 6.966, 8.327], [2.636, 8.687, 10.299], [4.007, 6.961, 5.589], [0.505, 5.704, 9.35], [4.111, 9.013, 13.484], [2.395, 1.121, 5.873], [9.439, 10.164, 9.313], [1.767, 2.14, 10.184], [0.201, 0.15, 6.957], [9.241, 6.435, 7.206], [7.943, 5.784, 7.897], [0.232, 2.624, 10.195], [3.154, 8.936, 8.805], [0.998, 6.67, 10.569], [3.183, 2.644, 9.595], [5.884, 4.93, 5.304], [4.779, 4.153, 21.411], [4.782, 7.653, 21.404], [7.307, 0.659, 21.605], [7.182, 6.051, 17.935], [7.304, 7.658, 21.602], [3.523, 0.653, 22.988], [4.654, 0.441, 19.302], [8.772, 4.155, 23.0], [2.053, 7.65, 21.595], [8.657, 6.018, 19.405], [0.833, 9.353, 19.685], [-0.468, 0.666, 21.407], [8.471, 0.461, 17.39], [0.763, 5.924, 19.778], [3.524, 4.151, 22.994], [8.448, 9.712, 13.722], [-0.515, 7.569, 19.241], [4.813, 2.405, 23.368], [8.888, 7.979, 14.406], [-0.472, 4.153, 21.417], [8.773, 7.656, 22.989], [7.427, 9.375, 18.303], [4.969, 4.157, 19.015], [2.373, 2.399, 23.423], [-0.14, 4.174, 17.911], [9.613, 0.416, 14.637], [-0.436, 9.408, 23.351], [5.995, 0.292, 17.734], [0.941, 9.404, 21.884], [-0.469, 7.652, 21.406], [2.057, 0.656, 21.598], [2.374, 9.401, 23.409], [3.467, 9.304, 19.55], [7.062, 2.078, 17.813], [1.68, 4.31, 18.852], [6.023, 7.828, 18.018], [7.623, 5.911, 23.422], [8.776, 0.657, 22.992], [4.784, 0.663, 21.409], [0.937, 2.403, 21.897], [7.891, 2.74, 16.05], [4.812, 9.404, 23.356], [0.638, 2.656, 19.79], [6.189, 5.906, 21.893], [1.936, 9.452, 18.025], [7.304, 4.156, 21.614], [2.323, 4.5, 16.757], [2.374, 5.906, 23.42], [4.416, 7.375, 19.31], [6.191, 9.408, 21.892], [8.54, 2.078, 19.304], [0.611, 7.771, 17.475], [2.364, 6.631, 16.256], [5.794, 2.251, 19.666], [3.522, 7.65, 22.983], [0.936, 5.9, 21.896], [7.626, 9.406, 23.42], [9.217, 3.978, 19.476], [-0.437, 5.908, 23.368], [6.189, 2.407, 21.899], [3.874, 6.532, 15.169], [5.135, 2.786, 17.147], [6.064, 9.546, 19.844], [0.659, 0.589, 17.528], [5.947, 5.937, 19.796], [3.398, 5.573, 19.27], [3.23, 7.804, 17.668], [8.866, 9.334, 19.585], [7.625, 2.406, 23.427], [4.812, 5.904, 23.36], [-0.435, 2.403, 23.371], [2.053, 4.152, 21.611], [4.898, 8.876, 15.986], [4.454, 0.942, 14.25], [1.312, 4.227, 14.72], [8.49, 7.737, 17.504], [8.253, 5.398, 16.052], [5.359, 5.392, 17.411], [3.384, 0.39, 17.566], [5.222, 4.463, 15.032], [9.806, 1.47, 16.169], [-0.504, 0.668, 19.288], [4.92, 4.434, 12.455], [6.742, 4.157, 11.727], [7.291, 4.056, 18.488], [3.25, 2.289, 16.968], [6.499, 9.904, 14.093], [9.636, 7.042, 15.892], [0.725, 6.075, 15.181], [3.218, 2.936, 18.88], [5.272, 0.092, 11.775]]}, "run_times": ["melt and quench of 2 cells with the learned potential PET-MAD, 64 runs (163 atoms): 2,089 to 5,390 s each on 4 vCPUs (AMD EPYC, Intel Xeon).", "r²SCAN relaxation, 128 runs (163 atoms): 116 to 1,160 s each on 16 vCPUs (AMD EPYC, Intel Xeon).", "HSE06 single point, 4 runs (163 atoms): 442 to 1,558 s each on 16 vCPUs (AMD EPYC, Intel Xeon)."]}